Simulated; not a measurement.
{"formula": "Ba6Pb2NF", "space_group": "Fm-3m", "property": "electric field gradients and quadrupole couplings", "method": {"name": "r²SCAN+rVV10", "program": "dft", "known_error": "In our tests on 74 crystals, 83 quadrupole couplings of various elements lay typically 10% from the measured ones, and within 25% four times in five, though small ones can be far off."}, "notes": ["The gradients are for atoms at rest. Vzz is the tensor's principal value of largest size. A coupling is the size of eQVzz/h, for the isotope's tabulated quadrupole moment Q (Stone, IAEA, INDC(NDS)-0833, 2021).", "Spin–orbit coupling is left out, which can move the gradients at and beside Pb. In our tests it moved some heavy elements' by next to nothing, and Bi's in Bi₂Se₃ by over half."], "caution": "The crystal's structure or ground state is in some doubt; see the notes after the results.", "structure": {"cell": {"a": 11.029}, "sites": [["Ba", "24e", 0.2424, 0, 0], ["Pb", "8c", 0.25, 0.25, 0.25], ["N", "4a", 0, 0, 0], ["F", "4b", 0.5, 0.5, 0.5]], "relaxed_in": "r²SCAN+rVV10", "starting_structure": "a calculated one from the Alexandria database"}, "values": {"sites": {"Ba": {"Vzz_1e21_V_per_m2": -7.35, "asymmetry": 0.0, "Vzz_axis": "along ⟨100⟩ (along its bonds to F and N)", "isotope": "137Ba", "quadrupole_coupling_size_MHz": 41.9, "highest_NQR_line_MHz": 21.0}, "Pb": {"Vzz_1e21_V_per_m2": 0.0}, "N": {"Vzz_1e21_V_per_m2": 0.0}, "F": {"Vzz_1e21_V_per_m2": 0.0}}}, "ground_state": {"method": "r²SCAN+rVV10", "program": "dft", "energy_above_hull_meV_per_atom": 0, "magnetic_order": "none"}, "notes_on_the_results": {"notes": ["Among the atoms of Ba, Vzz lies along 3 different directions.", "The remaining notes are on the crystal's structure and ground state.", "The ground state's bands, in r²SCAN+rVV10, touch or overlap only slightly, and that functional can close a real gap."]}, "run_times": {"this_property": ["r²SCAN+rVV10 single point with electric field gradients (10 atoms, 11×11×11 k-mesh): 18 s on 16 vCPUs (Intel Xeon).", "r²SCAN+rVV10 single point with electric field gradients (10 atoms, 8×8×8 k-mesh): 21 s on 4 vCPUs (Intel Xeon).", "Together these used 6.2 vCPU-minutes."]}}